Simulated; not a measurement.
{"formula": "MgZrPd2Ag2In2", "space_group": "P-4m2", "property": "optical response and colour of a metal", "method": {"name": "r²SCAN", "program": "dft", "known_error": "In our tests on 21 metals, its reflectance near 633 nm missed the measured one by 4 percentage points in the median, but by 19 to 28 in copper, TiN and AuAl₂, and in an earlier test by 38 in VN."}, "notes": ["The spectrum is that of independent particles, without local fields or spin–orbit coupling. The free electrons' damping isn't calculated, but taken as 0.1 eV. The transitions between bands are smeared by 0.1 eV, and their lifetimes, which would smooth peaks and dips, are left out.", "A reflectance is a flat surface's at normal incidence, and the colour is that of its mirror reflection in daylight. They and ε are means over polarisations. The film is free-standing and has that mean ε, and the sunlight is AM1.5G. The sphere is far smaller than the wavelength, and a value for a range is a mean over photon energy. The dip is the lowest clear local minimum from 390 to 750 nm, and its place is only rough.", "r²SCAN puts the filled d bands of Ag too high, so any transitions from them begin too low, in a true metal by some tenths of an eV.", "The lowest plasmon is taken as the first energy at which ε₁ rises through zero with an ε₂ under 2, or under 5 if that zero is sharp. The strongest peak of energy loss can lie far higher. Over 8 eV ε₁ often grazes zero, so the plasmon can be many eV wide, and another zero could have counted. Its energy hasn't been tested against measurement."], "values": {"unscreened_plasma_energy_of_free_electrons_eV": 4.18, "least_unscreened_plasma_energy_over_polarisations_eV": 3.7, "polarisation_of_plasmon_and_onset": "across c", "lowest_plasmon_eV": 11.87, "interband_onset_eV": null, "reflectance_percent": {"450 nm": 44, "550 nm": 47, "633 nm": 55, "650 nm": 56}, "permittivity_at_633_nm": {"ε1": -3.1, "ε2": 15}, "dip_in_reflectance": {"wavelength_nm": 490, "reflectance_percent": 43}, "interband_ε2": {"0.5 eV": 73, "0.75 eV": 41, "1 eV": 25, "1.25 eV": 27, "1.5 eV": 23, "2 eV": 14, "3 eV": 17, "5 eV": 6.8}, "plasmonic_quality_−ε1/ε2_at_633_nm": 0.21, "colour_CIELAB": {"L*": 75, "a*": 5, "b*": 4, "C*": 7}, "sunlight_absorbed_by_an_opaque_piece_percent": 43, "daylight_through_a_10_nm_film_percent": 33, "width_of_hyperbolic_range_eV": 0.0, "absorption_of_a_small_sphere_in_water_um2_per_um3": {"400 to 700 nm": 16, "700 to 1350 nm": 6.1}, "mean_interband_ε2_from_800_to_2500_nm": 37}, "structure": {"cell": {"a": 4.722, "c": 6.525}, "sites": [["Mg", "1a", 0, 0, 0], ["Zr", "1c", 0.5, 0.5, 0.5], ["Pd", "2g", 0, 0.5, 0.2648], ["Ag", "2g", 0, 0.5, 0.7627], ["In", "1b", 0.5, 0.5, 0], ["In", "1d", 0, 0, 0.5]], "relaxed_in": "r²SCAN", "starting_structure": "a calculated one from the Open Quantum Materials Database"}, "ground_state": {"method": "r²SCAN", "program": "dft", "energy_above_hull_meV_per_atom": 44, "magnetic_order": "none"}, "notes_on_the_results": {"notes": ["The free electrons' plasma energy is 4.18 eV (4.4 across c and 3.7 along c). The plasmon is given for light polarised across c, where the crystal conducts best. That polarisation's ε₁ first rises through zero at 1.53 eV, but with an ε₂ of 18 that is too damped to count as a plasmon. The lowest zero that is sharp, or has little loss, is the plasmon at 11.87 eV.", "Up to 8 eV, the mean ε₂ of the transitions between bands has local peaks of 81 at 0.6 eV and 18 at 3.3 eV. For light polarised across c, the ε₂ of the transitions between bands is already over 1 at 0.3 eV, the lowest energy that is looked at, so no onset is given. A clear window, in which it stays under 1 just above the plasmon, is looked for only where the plasmon lies under 5 eV.", "At 633 nm, by axis, ε is 1.6 + 15i across c and −13 + 13i along c. Depending on the polarisation, it reflects 48% across c and 71% along c, a contrast of 23 points.", "The absorption of a small sphere of it in water has no strong, clear peak between 0.5 and 5 eV, but rises to 76 μm² per μm³ by 5 eV. The sphere's plasmon needs ε₁ near −3.5 and a small ε₂.", "From 1.53 eV to 2.47 eV, ε₁ is negative for one polarisation and positive for another, and that is the widest of several such stretches. But to count as hyperbolic it has to be larger in size than ε₂ in both, and no such range is 0.05 eV wide. Within that stretch it comes nearest at 2.31 eV, where ε is 3.9 + 15i across c and −2.5 + 9.0i along c."]}, "run_times": {"this_property": ["r²SCAN single point with independent-particle optics (8 atoms, 392 k-points, 196-point k-mesh for the optics, 120 bands, k·p interpolation between the k-points): 74 s on 4 vCPUs (AMD EPYC)."]}}